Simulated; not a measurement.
{"material": "amorphous SiO₂/largely crystalline HfO₂ with an oxide layer of 75% Pa and 25% Eu", "family": "dipole layers between amorphous silica and largely crystalline hafnia", "design": {"dopant": "Pa", "codopant": "Eu", "share": 25}, "added_cations_1e14_per_cm2": {"Eu": 1.81, "Pa": 5.44}, "method": "Learned potentials made this structure. NEP89 quenched the two films, and PET-MAD relaxed them, and then, with every mass set to 25 u, melted the middle of the stack at 5000 K, held it at 3200 K for 4.5 ps, cooled it to 1400 K in 9 ps and then to 100 K, and relaxed it. r²SCAN in VASP at 420 eV (PAW, Γ point, dipole correction) then relaxed it for up to 12 steps, towards 0.12 eV/Å. Atoms tagged 0 stayed where the potentials put them, and those tagged 2 moved as one body. A threshold shift is the vacuum step of a blank, which is the same stack with a layer of HfO₂, less this stack's. The learned potential is poor for open 4f shells, so it melted Y in place of Eu, and only the DFT relaxation tells the two apart. There Eu is trivalent, with its 4f electrons held in the core, so their levels are left out of the gap. Our DFT code has no PAW file of Eu, Gd or Yb with 4f in the core, so VASP calculated these cells. The undoped ones are our DFT code's.", "check_against_measurements": "This method missed its check: for six elements, differences between mean shifts were 0.32 V off, where 0.25 was allowed and predicting no change gives 0.44. That supports a large change's direction, and not its size. The other quantities are unchecked. No measured shift was compared for Eu. No measured shift was compared for Pa.", "limits": "There is no silicon channel, gate metal or fixed charge, and the layer was put at the interface by hand. The potentials have no explicit long-range electrostatics. PET-MAD's energies favour large dipoles more than r²SCAN's do, so it probably exaggerates differences between layers. The slab's free faces can set its gap. The melt's height is fixed by an assumed volume for each oxide, which the added thickness mostly repeats.", "note": "This is one small glass. Its step scatters from glass to glass by 0.6 to 1.2 V, depending on the layer, so only the mean of many is a prediction. A state's shares are of its weight inside VASP's PAW spheres, and another division would give other shares.", "zero_of_the_shifts": "The blank only adds HfO₂ to HfO₂, which should shift nothing, yet its vacuum step lies 0.26 ± 0.05 V from that of the stack with no layer, for an unknown cause. So the zero of these shifts is unsure by about that much, and those from the blank were mostly more negative than the measured ones.", "threshold_shift_of_all_cells_V": {"mean": -0.34, "standard_error": 0.055, "cells": 128, "mean_from_the_stack_with_no_layer": -0.075}, "r2SCAN": {"vacuum_step_hafnia_less_silica_eV": -0.312, "slab_gap_eV": 2.204, "highest_filled_state_shares": {"O": 0.94, "Si": 0.0, "Hf": 0.06, "Eu": 0.0, "Pa": 0.0}, "lowest_empty_state_shares": {"O": 0.02, "Si": 0.0, "Hf": 0.0, "Eu": 0.0, "Pa": 0.98}, "threshold_shift_V": -1.111, "largest_force_left_eV_per_angstrom": 0.65, "dopants": {"Eu": {"effective_coordination_number": 5.8, "oxygen_bond_angstrom": 2.345, "share_of_its_oxygens_on_Si": 0.42, "share_of_its_oxygens_on_Hf": 0.67}, "Pa": {"effective_coordination_number": 5.31, "oxygen_bond_angstrom": 2.172, "share_of_its_oxygens_on_Si": 0.34, "share_of_its_oxygens_on_Hf": 0.62}}, "Si_O_Si_bridges": 40, "oxygens_on_one_Si": 16, "O_O_bonds": 0}, "structure_from_the_learned_potentials": {"cell_angstrom": [10.5, 10.5, 30.0], "elements": "O O Si O O O O O O Si Si O Si Si Si O O O Si O O O Si O O O Si Si O O Si O O O Si O Si O O Si O O O O O Si O Si O Si Si O O Si Si Si O O O O O Si O O O O Si Si O O O O Hf Hf O Hf O O Hf O Hf O O Hf Hf O Hf O Hf O O O O O O Hf O O O O O Hf O Hf O O Hf Hf O O Hf O O O O O O O O O Hf O O O O Hf O O Hf Hf Hf O O Hf O Hf Hf O O O O O Hf O Eu O O O O Pa Pa O Pa O O O O O O Pa O O Pa O Pa O Eu O O O", "tags": "10000100011111010100010000011110100100011101110110011100100100010010101011121212111122212122221111112211112121212221212212112212111122222222112211111111111111111111111111", "positions_angstrom": [[5.34, 3.882, 10.331], [2.27, 1.735, 8.577], [4.449, 5.534, 6.379], [8.019, 7.15, 5.386], [8.524, 3.012, 6.611], [9.964, 5.606, 10.588], [5.318, 6.712, 5.638], [0.569, 9.319, 8.827], [6.514, 10.289, 7.877], [2.984, 0.819, 9.705], [3.234, 5.829, 14.765], [5.843, 8.649, 9.918], [0.987, 2.364, 11.245], [0.888, 9.662, 13.504], [6.81, 8.898, 8.694], [9.903, 1.943, 11.165], [5.598, 1.404, 6.014], [8.329, 9.166, 9.379], [6.651, 0.181, 6.279], [6.735, 7.722, 7.584], [9.37, 0.597, 8.03], [0.598, 8.496, 14.593], [8.494, 4.187, 7.724], [1.124, 5.967, 8.502], [9.398, 8.479, 7.077], [2.342, 7.92, 7.355], [1.857, 1.486, 6.989], [0.239, 4.726, 9.464], [5.436, 9.456, 12.364], [10.11, 10.221, 12.666], [6.081, 10.005, 13.751], [7.057, 4.287, 8.424], [1.885, 1.044, 10.878], [2.818, 5.676, 6.285], [5.484, 4.293, 8.769], [10.197, 2.322, 14.638], [4.62, 2.615, 6.512], [8.17, 0.663, 5.842], [8.886, 5.684, 7.307], [2.62, 7.668, 12.347], [2.476, 2.682, 15.185], [4.422, 1.298, 10.205], [1.88, 10.378, 6.757], [1.312, 6.859, 11.849], [1.21, 3.677, 10.27], [10.198, 6.612, 11.896], [4.791, 5.529, 7.974], [1.272, 2.119, 14.289], [3.764, 7.731, 11.207], [1.972, 9.331, 7.99], [1.638, 6.504, 7.036], [7.344, 0.458, 13.242], [2.124, 9.196, 12.584], [5.467, 2.33, 10.902], [9.27, 1.555, 6.707], [6.573, 7.714, 5.964], [9.148, 7.824, 11.858], [0.367, 1.914, 6.43], [4.869, 4.063, 5.779], [6.224, 6.97, 11.972], [4.868, 2.918, 8.113], [9.285, 6.987, 6.425], [3.149, 9.836, 8.982], [6.965, 1.657, 10.738], [9.59, 3.572, 8.752], [6.321, 9.27, 5.492], [5.331, 8.125, 11.387], [9.541, 9.507, 8.333], [1.425, 0.433, 14.418], [3.066, 2.214, 6.192], [1.45, 2.666, 12.762], [0.346, 6.641, 6.034], [4.921, 4.577, 20.404], [8.358, 4.813, 20.466], [8.353, 1.018, 19.071], [3.051, 0.726, 23.076], [6.461, 0.704, 20.884], [8.3, 9.818, 22.598], [4.851, 9.883, 20.462], [6.549, 7.413, 24.611], [7.787, 9.02, 16.618], [6.812, 8.831, 14.592], [10.133, 5.74, 20.971], [10.342, 1.696, 19.316], [10.05, 5.974, 23.088], [3.046, 4.6, 24.561], [8.304, 3.309, 24.184], [6.605, 8.668, 20.788], [4.802, 8.561, 24.182], [9.374, 4.776, 16.146], [1.302, 7.09, 22.795], [4.799, 1.845, 22.791], [4.801, 7.092, 22.793], [3.048, 9.85, 24.544], [3.796, 6.202, 16.257], [8.32, 9.788, 20.398], [9.515, 10.146, 16.384], [0.933, 7.492, 16.967], [7.939, 8.773, 18.629], [10.11, 0.563, 20.999], [10.049, 7.412, 24.61], [3.05, 5.973, 23.088], [1.955, 5.03, 18.473], [1.233, 4.567, 20.337], [2.574, 0.791, 17.098], [3.06, 5.356, 20.931], [6.55, 5.976, 23.085], [6.451, 1.974, 19.09], [10.054, 2.16, 24.604], [6.434, 7.432, 17.135], [8.3, 8.564, 24.182], [5.09, 2.413, 12.467], [8.305, 4.568, 22.605], [1.304, 1.844, 22.786], [1.296, 9.816, 22.597], [1.64, 2.676, 19.68], [6.553, 9.856, 24.554], [9.838, 8.541, 20.658], [4.806, 9.817, 22.598], [10.055, 4.602, 24.562], [1.106, 9.362, 20.546], [3.05, 2.156, 24.611], [6.541, 5.936, 20.94], [7.966, 5.846, 18.737], [4.796, 4.566, 22.605], [4.8, 3.309, 24.186], [5.012, 0.482, 18.743], [6.551, 4.603, 24.556], [10.489, 6.344, 15.369], [6.448, 7.351, 19.266], [4.547, 0.107, 16.811], [2.042, 7.814, 19.663], [8.299, 7.093, 22.793], [10.052, 0.725, 23.078], [6.55, 2.163, 24.607], [1.301, 8.56, 24.182], [6.55, 0.727, 23.079], [3.053, 7.41, 24.614], [10.05, 9.854, 24.553], [8.302, 1.844, 22.791], [8.686, 7.313, 15.726], [9.738, 3.495, 19.94], [1.303, 3.309, 24.184], [1.301, 4.565, 22.602], [7.71, 7.067, 13.48], [1.692, 5.431, 14.968], [7.102, 2.67, 14.953], [4.202, 4.627, 14.271], [10.446, 2.199, 17.352], [7.356, 5.504, 16.659], [3.042, 6.959, 18.086], [4.944, 0.316, 14.628], [8.723, 2.277, 16.161], [6.789, 3.449, 20.412], [3.285, 8.936, 16.801], [3.297, 7.048, 13.686], [7.363, 3.156, 17.638], [0.718, 10.283, 18.772], [4.639, 8.334, 19.18], [8.521, 0.433, 11.527], [9.822, 5.989, 13.397], [4.541, 3.066, 19.193], [1.135, 9.668, 16.692], [5.002, 5.807, 18.817], [4.874, 2.676, 14.536], [6.82, 5.495, 14.796], [2.75, 2.908, 17.701], [6.633, 0.139, 16.699], [4.705, 2.241, 16.582], [2.988, 10.495, 20.925]]}, "structure_after_r2SCAN": {"cell_angstrom": [10.5, 10.5, 30.0], "elements": "O O Si O O O O O O Si Si O Si Si Si O O O Si O O O Si O O O Si Si O O Si O O O Si O Si O O Si O O O O O Si O Si O Si Si O O Si Si Si O O O O O Si O O O O Si Si O O O O Hf Hf O Hf O O Hf O Hf O O Hf Hf O Hf O Hf O O O O O O Hf O O O O O Hf O Hf O O Hf Hf O O Hf O O O O O O O O O Hf O O O O Hf O O Hf Hf Hf O O Hf O Hf Hf O O O O O Hf O Eu O O O O Pa Pa O Pa O O O O O O Pa O O Pa O Pa O Eu O O O", "tags": "10000100011111010100010000011110100100011101110110011100100100010010101011121212111122212122221111112211112121212221212212112212111122222222112211111111111111111111111111", "positions_angstrom": [[5.36, 3.87, 10.324], [2.27, 1.735, 8.577], [4.449, 5.534, 6.379], [8.019, 7.15, 5.386], [8.524, 3.012, 6.611], [9.886, 5.672, 10.519], [5.318, 6.712, 5.638], [0.569, 9.319, 8.827], [6.514, 10.289, 7.877], [2.997, 0.829, 9.714], [3.12, 5.839, 14.546], [5.82, 8.713, 9.909], [0.941, 2.373, 11.222], [0.889, 9.756, 13.456], [6.81, 8.898, 8.694], [9.897, 1.856, 10.996], [5.598, 1.404, 6.014], [8.326, 9.168, 9.367], [6.651, 0.181, 6.279], [6.735, 7.722, 7.584], [9.37, 0.597, 8.03], [0.551, 8.581, 14.511], [8.494, 4.187, 7.724], [1.124, 5.967, 8.502], [9.398, 8.479, 7.077], [2.342, 7.92, 7.355], [1.857, 1.486, 6.989], [0.214, 4.753, 9.461], [5.116, 9.349, 12.346], [10.105, 10.282, 12.623], [5.872, 9.938, 13.654], [7.057, 4.287, 8.424], [1.928, 1.11, 10.902], [2.818, 5.676, 6.285], [5.484, 4.293, 8.769], [9.93, 2.208, 14.635], [4.62, 2.615, 6.512], [8.17, 0.663, 5.842], [8.886, 5.684, 7.307], [2.525, 7.741, 12.23], [2.07, 2.918, 15.288], [4.444, 1.294, 10.206], [1.88, 10.378, 6.757], [1.151, 7.016, 11.794], [1.172, 3.714, 10.29], [10.048, 6.713, 11.814], [4.791, 5.529, 7.974], [1.033, 2.211, 14.325], [3.595, 7.711, 11.009], [1.972, 9.331, 7.99], [1.638, 6.504, 7.036], [7.229, 0.154, 12.998], [2.111, 9.292, 12.517], [5.521, 2.312, 10.871], [9.27, 1.555, 6.707], [6.573, 7.714, 5.964], [8.959, 7.909, 11.76], [0.367, 1.914, 6.43], [4.869, 4.063, 5.779], [6.036, 6.898, 11.805], [4.868, 2.918, 8.113], [9.285, 6.987, 6.425], [3.149, 9.836, 8.982], [7.006, 1.631, 10.646], [9.59, 3.572, 8.752], [6.321, 9.27, 5.492], [5.154, 8.097, 11.28], [9.541, 9.507, 8.333], [1.368, 0.51, 14.423], [3.066, 2.214, 6.192], [1.208, 2.69, 12.773], [0.346, 6.641, 6.034], [4.875, 4.66, 20.284], [8.324, 4.901, 20.375], [8.311, 1.123, 18.823], [2.999, 0.836, 22.92], [6.412, 0.828, 20.717], [8.249, 9.928, 22.441], [4.813, 9.984, 20.293], [6.498, 7.523, 24.454], [7.62, 8.912, 16.462], [6.539, 8.742, 14.538], [10.083, 5.847, 20.842], [10.332, 1.827, 19.212], [9.999, 6.084, 22.931], [2.995, 4.71, 24.405], [8.252, 3.419, 24.028], [6.562, 8.786, 20.64], [4.75, 8.671, 24.025], [9.535, 5.054, 16.2], [1.25, 7.2, 22.639], [4.748, 1.955, 22.634], [4.749, 7.202, 22.636], [2.997, 9.96, 24.388], [3.652, 6.111, 16.071], [8.266, 9.888, 20.226], [9.356, 10.102, 16.25], [0.978, 7.625, 16.819], [7.824, 8.854, 18.471], [10.029, 0.67, 20.844], [9.997, 7.522, 24.454], [2.999, 6.083, 22.931], [1.904, 5.208, 18.362], [1.18, 4.701, 20.203], [2.554, 0.851, 16.991], [3.014, 5.462, 20.783], [6.498, 6.086, 22.928], [6.376, 2.098, 18.979], [10.003, 2.27, 24.448], [6.41, 7.316, 17.032], [8.249, 8.674, 24.026], [5.271, 2.427, 12.451], [8.254, 4.678, 22.448], [1.253, 1.954, 22.629], [1.244, 9.926, 22.441], [1.577, 2.819, 19.562], [6.501, 9.966, 24.397], [9.776, 8.665, 20.46], [4.754, 9.927, 22.442], [10.004, 4.712, 24.405], [1.065, 9.444, 20.411], [2.999, 2.266, 24.454], [6.476, 6.033, 20.812], [7.961, 5.959, 18.695], [4.744, 4.676, 22.449], [4.748, 3.419, 24.029], [5.057, 0.534, 18.535], [6.499, 4.713, 24.399], [10.495, 6.56, 15.227], [6.404, 7.416, 19.166], [4.494, 0.274, 16.599], [1.999, 7.984, 19.435], [8.248, 7.203, 22.637], [10.001, 0.835, 22.921], [6.499, 2.272, 24.45], [1.249, 8.67, 24.026], [6.499, 0.837, 22.922], [3.001, 7.52, 24.457], [9.998, 9.964, 24.396], [8.25, 1.954, 22.634], [8.547, 7.307, 15.546], [9.675, 3.617, 19.763], [1.252, 3.419, 24.027], [1.249, 4.675, 22.446], [7.478, 6.905, 13.399], [1.549, 5.57, 14.654], [7.185, 2.343, 14.717], [3.995, 4.61, 13.948], [10.398, 2.08, 17.242], [7.554, 5.427, 16.651], [3.086, 7.035, 17.942], [4.903, 0.418, 14.522], [8.578, 1.708, 16.224], [6.755, 3.564, 20.264], [3.296, 9.029, 16.677], [3.264, 7.118, 13.535], [7.293, 3.213, 17.405], [0.686, 10.379, 18.65], [4.609, 8.407, 19.054], [8.529, 0.362, 11.433], [9.675, 6.068, 13.295], [4.534, 3.144, 19.073], [1.157, 9.773, 16.642], [4.934, 5.881, 18.709], [5.252, 3.027, 14.452], [6.691, 5.092, 14.79], [2.645, 3.084, 17.476], [6.7, 0.201, 16.495], [4.64, 2.35, 16.376], [2.958, 10.586, 20.752]]}, "run_times": ["melt and quench of 2 cells with the learned potential PET-MAD, 64 runs (170 atoms): 2,748 to 5,863 s each on 4 vCPUs (AMD EPYC, Intel Xeon).", "r²SCAN relaxation in VASP, 128 runs (170 atoms): 1,240 to 6,112 s each on 16 vCPUs (AMD EPYC, Intel Xeon).", "HSE06 single point in VASP, 4 runs (170 atoms): 1,778 to 3,280 s each on 16 vCPUs (AMD EPYC)."]}